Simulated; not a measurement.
{"material": "amorphous Ge₃₄Te₅₃Se₁₃", "nominal_atomic_percent": {"Ge": 34.0, "Se": 13.0, "Te": 53.0}, "how_its_cells_were_made": "A learned potential (a NEP) cooled 6 melts of about 100 atoms (starting temperature 1200 K) at 0.7 K/ps, under 0.3 GPa, and another, PET-MAD, annealed them. VASP, in r²SCAN+rVV10 without spin, then relaxed each glass's atoms and volume at 0 K. The melts were cooled under a load, which was chosen to bring six trial glasses near their measured densities. So fast a quench leaves more disorder than a real glass has, and the composition may really crystallise or unmix.", "cell": "Number 3 of 6. One cell's values scatter about the glass's.", "atoms_in_the_cell": {"Ge": 34, "Se": 13, "Te": 53}, "structure": {"method": "A learned potential's quench, last relaxed in r²SCAN+rVV10 by our DFT code.", "cubic_cell_side_angstrom": 14.764, "positions_angstrom": {"Ge": [[2.01, 0.2, 9.08], [3.05, 2.9, 14.47], [6.36, 8.35, 5.24], [1.89, 13.94, 0.27], [3.62, 11.67, 12.82], [13.19, 3.95, 13.33], [4.15, 3.04, 9.92], [12.67, 13.14, 4.35], [5.93, 1.72, 0.5], [0.01, 7.83, 9.05], [11.09, 14.19, 9.8], [12.14, 1.95, 2.53], [12.12, 5.81, 4.01], [3.33, 6.59, 4.71], [1.73, 0.92, 11.5], [9.25, 4.25, 8.95], [6.41, 4.98, 10.65], [13.65, 9.45, 12.59], [12.21, 6.94, 0.87], [5.31, 7.14, 1.8], [9.24, 7.73, 2.87], [1.31, 7.15, 6.17], [0.95, 6.63, 13.68], [12.73, 7.3, 11.88], [11.18, 10.47, 10.51], [9.81, 2.89, 11.99], [12.5, 9.17, 4.54], [12.73, 0.2, 13.65], [8.91, 0.67, 1.31], [5.89, 9.57, 1.96], [9.55, 13.8, 6.74], [8.12, 10.59, 7.84], [12.31, 1.28, 8.65], [1.11, 3.46, 7.61]], "Se": [[4.45, 3.15, 1.65], [11.79, 2.32, 0.07], [10.76, 5.37, 2.09], [4.12, 1.06, 8.44], [13.84, 7.34, 3.44], [8.86, 14.18, 8.97], [13.5, 14.74, 2.65], [9.86, 1.57, 3.27], [1.77, 3.7, 9.86], [14.63, 5.94, 11.51], [8.62, 6.15, 10.2], [11.57, 10.58, 12.88], [6.72, 0.08, 2.06]], "Te": [[3.16, 14.28, 4.15], [4.48, 1.14, 13.14], [6.6, 2.68, 6.73], [8.55, 8.11, 0.07], [3.84, 10.94, 2.69], [2.78, 7.29, 8.42], [4.65, 12.61, 0.28], [6.56, 6.07, 3.89], [2.76, 6.74, 2.09], [8.26, 2.77, 14.6], [11.69, 3.66, 9.78], [0.79, 1.77, 0.26], [6.09, 12.22, 7.28], [14.35, 12.25, 0.65], [7.7, 10.05, 3.8], [14.56, 9.29, 6.65], [6.36, 6.37, 14.29], [8.61, 10.69, 10.45], [5.43, 8.32, 11.34], [0.01, 1.02, 7.33], [7.34, 13.88, 5.41], [2.97, 3.51, 5.75], [10.31, 11.24, 6.53], [12.91, 12.28, 9.65], [8.78, 4.3, 6.37], [0.33, 10.13, 10.51], [1.34, 13.05, 12.48], [14.16, 5.34, 7.02], [4.37, 10.02, 9.41], [14.31, 5.15, 0.73], [3.32, 9.04, 13.02], [10.72, 7.16, 5.7], [11.06, 5.9, 13.3], [1.55, 12.54, 5.61], [11.22, 0.93, 6.19], [0.4, 9.5, 14.7], [13.26, 3.52, 4.46], [7.51, 8.05, 7.56], [1.62, 1.8, 4.09], [10.37, 12.24, 3.02], [5.19, 12.34, 10.91], [7.69, 2.52, 10.23], [3.89, 9.3, 5.25], [11.2, 9.49, 1.75], [13.89, 1.32, 11.41], [11.76, 8.05, 9.58], [5.25, 4.86, 8.03], [6.89, 10.64, 14.62], [3.08, 5.09, 13.08], [10.26, 13.34, 0.49], [14.42, 11.29, 3.27], [2.37, 12.52, 8.27], [10.33, 0.17, 12.2]]}}, "density": {"method": "The volume that VASP's r²SCAN+rVV10 gave after the learned potential's quench.", "known_error": "It was about 4% under the measured density in 32 chalcogenide glasses and films.", "g_per_cm3": 5.29}, "thermal_conductivity": {"method": "Calculated by the harmonic theory of Allen and Feldman, in r²SCAN+rVV10 without spin, by our plane-wave PAW DFT code. That relaxed the cell's atoms again at its volume, to 0.003 eV/Å, and found its force constants by perturbation theory, at 300 eV and Γ. They were interpolated to 4×4×4 wavevectors, with the long-ranged forces of the Born charges. A mode's diffusivity sums its couplings to the others by the heat flux, and we gave that sum's delta function a Gaussian's standard deviation of 0.31 meV, which is four spacings of the lower half of the modes. The modes have Bose–Einstein statistics, and the structure is frozen at every temperature. Anharmonicity, the long free paths of sound waves, any electrons' heat and a film's interfaces are left out.", "known_error": "It usually reads low, and it failed its check on changes. For about 35 chalcogenide glasses and films at room temperature, it gave a median of about 0.75 of the measured value, and 0.6 to 1.15 for eight in ten. Most bulk selenides read about 0.7, as did Ge₂Sb₂Te₅, the best-measured film, while one laboratory's films and two Te-rich glasses mostly read high. It followed the changes among bulk Ge–Ga–Se glasses, but among like tellurides it did worse than assuming none. Other temperatures are unchecked, and many such glasses soften or crystallise below 600 K.", "at_300_k_w_per_m_k": 0.138, "along_x_y_and_z_at_300_k_w_per_m_k": [0.142, 0.137, 0.135], "by_temperature_w_per_m_k": {"100 K": 0.128, "150 K": 0.134, "200 K": 0.136, "250 K": 0.137, "300 K": 0.138, "400 K": 0.138, "500 K": 0.139, "600 K": 0.139}}, "dielectric_response": {"method": "Perturbation theory in r²SCAN+rVV10 by our DFT code, on one shifted k-point, with the ions' part from the harmonic modes at Γ. One soft mode can dominate that part in a cell.", "known_error": "These weren't checked against measurements, and defect levels in a quenched cell's gap can inflate them. In 99 chalcogenide cells the electronic constant was a median 6% above that of a method in VASP, and the static one 9%. In this cell, the program warned that the k-points may be too few for this response.", "electronic_dielectric_constant": 16.3, "static_dielectric_constant": 33.3, "mean_born_charges_e": {"Ge": 2.23, "Se": -2.15, "Te": -0.9}}, "run_times": ["r²SCAN+rVV10 relaxation, perturbation theory with a field and Allen–Feldman sums in our DFT code (100 atoms): 1,143 s on 16 vCPUs (AMD EPYC)."]}